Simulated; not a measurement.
{"formula": "Ba4Pd2Au", "space_group": "I-42d", "property": "relaxed structure and formation energy", "method": {"name": "r²SCAN", "program": "dft", "known_error": "On alloys and other crystals with few anions or none in our tests, it missed measured formation enthalpies by 0.05 eV per atom and volumes by 1.5% on average. Its competing phases and elements may have used any of our builds. Put on one zero, their energies agreed within 0.13 meV per atom in nine of ten, but about one magnetic run in fifty ended in another state."}, "notes": ["A learned potential took the relaxation's first steps, and DFT finished it. No distortion of lower symmetry was looked for, except any that an order of spins or orbitals brings, so the crystal may be unstable against one.", "The values with spin–orbit coupling rest on a further run, with no atom moved. All the others leave it out.", "The hull is built from a list of measured and predicted phases of these elements, in the same method. Most of those were relaxed by a learned potential and then loosely by DFT, which in a few left the potential's cell as it was.", "In our tests the cohesive energies of 22 transition metals missed by 0.4 eV per atom on average, and a compound carries its elements' errors in proportion.", "The states at the Fermi level are averaged over about 0.1 eV.", "The formation energy is relative to bcc Ba, fcc Pd (ferromagnetic in r²SCAN, unlike the real metal; the moments lower that metal by about 10 meV per Pd atom) and fcc Au.", "Our list of phases has no other structure of this formula, so none was compared."], "values": {"formation_energy_eV_per_atom": -0.576, "energy_above_hull_meV_per_atom": 13, "cohesive_energy_eV_per_atom": 3.4, "band_gap_eV": 0.0, "states_at_fermi_level_per_eV_per_atom": 0.61, "unenhanced_sommerfeld_coefficient_mJ_per_K2_per_mol_of_atoms": 1.43, "density_g_per_cm3": 6.57, "volume_Å3_per_atom": 34.64, "magnetic_order": "none", "formation_energy_with_spin_orbit_eV_per_atom": -0.571, "band_gap_with_spin_orbit_eV": 0.0, "states_at_fermi_level_with_spin_orbit_per_eV_per_atom": 0.6, "dimensions_of_bonding": 3, "is_polar": false, "nearest_neighbours_Å": {"Ba–Pd": 3.16, "Ba–Au": 3.27}, "neighbours": {"Ba": "4 Pd (2 at 3.16 to 3.22 and 2 at 3.64 to 3.66 Å), 2 Au at 3.27 and 3.67 Å and 3 Ba (1 at 3.86, 1 at 3.88 and 1 at 4.00 Å)", "Pd": "8 Ba (4 at 3.16 to 3.22 and 4 at 3.64 to 3.66 Å)", "Au": "8 Ba (4 at 3.27 and 4 at 3.67 Å)"}, "lowest_mixture_of_other_formulas": [{"formula": "Ba2PdAu", "space_group": "P2_1/m", "share_of_atoms": 0.571, "formation_energy_eV_per_atom": -0.693, "structure_is_from": "OQMD"}, {"formula": "Ba2Pd", "space_group": "R3m", "share_of_atoms": 0.429, "formation_energy_eV_per_atom": -0.452, "structure_is_from": "OQMD"}], "energy_above_that_mixture_meV_per_atom": 13}, "structure": {"cell": {"a": 9.938, "c": 9.821}, "sites": [["Ba", "16e", 0.0645, 0.184, 0.3172], ["Pd", "8d", 0.3706, 0.25, 0.125], ["Au", "4a", 0, 0, 0]], "relaxed_in": "r²SCAN", "before_relaxation": {"source": "a calculated one from the Alexandria database", "space_group": "I-42d", "cell": {"a": 10.045, "c": 9.926}, "sites": [["Ba", "16e", 0.0652, 0.1834, 0.3163], ["Pd", "8d", 0.371, 0.25, 0.125], ["Au", "4a", 0, 0, 0]]}}, "notes_on_the_results": {"notes": ["The relaxed crystal is itself among the listed phases, one from Alexandria.", "No lower state came from starting with parallel spins."]}, "run_times": {"relaxation_and_ground_state": ["The learned potential PET-MAD, first guess at the structure, which DFT may not use (14 atoms): 11 s on 4 vCPUs (AMD EPYC).", "r²SCAN single point, 5 runs (14 atoms): from 16 s (4×4×4 k-mesh, light settings) to 41 s (192 k-points) on 4 vCPUs (AMD EPYC), summing to 2.4 min.", "r²SCAN relaxation (14 atoms, 5×5×5 k-mesh, 5 steps): 18 s on 16 vCPUs (AMD EPYC).", "r²SCAN single point with band energies (14 atoms, 5×5×5 k-mesh, bands at 59 k-points): 25 s on 16 vCPUs (AMD EPYC).", "r²SCAN single point with density of states (14 atoms, 45 k-points, 360-point k-mesh for the density of states): 17 s on 16 vCPUs (AMD EPYC).", "r²SCAN+SOC single point with density of states (14 atoms, 45 k-points, 360-point k-mesh for the density of states): 60 s on 16 vCPUs (AMD EPYC).", "Together these used 42 vCPU-minutes."]}}